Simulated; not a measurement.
{"formula": "PtCu3", "space_group": "Pm-3m", "property": "cell", "units": {"volume": "Å³ per atom", "a": "Å"}, "notes": ["A calculated cell leaves out zero-point and thermal expansion, unless its method names them.", "The starting structure is a calculated one from the Materials Project, with 4 atoms in the primitive cell.", "A method without structure_from relaxed the crystal itself. Its time sums all of its runs on this crystal, with any search of magnetic orders. A method with structure_from starts from that ground state, whose runs its time leaves out, and so does one with relaxed_again_from, which then relaxes the crystal by its own method. Runs on elements and free atoms, which many crystals share, are mostly left out too. Machines differ, so like runs' times can differ severalfold. K-points are counted before symmetry."], "calculated": {"learned potentials": [{"method": "MACE-MPA-0 (a learned potential that was trained on PBE), at its own relaxed structure and not DFT's", "program": "UPET 0.3.1; MACE 0.3.16; ASE 3.30", "calculation": "a look by learned potentials", "values": {"volume": 12.98}, "vCPU_hours": 0.62, "longest_run": "The learned potentials MACE-MPA-0, PET-MAD, PET-OMat and PET-OMATPES, relaxation in each (20 atoms): 49 s on 4 vCPUs (AMD EPYC)", "time_is_shared_with": ["PET-MAD", "PET-OMATPES", "PET-OMat"]}, {"method": "PET-MAD (a learned potential that was trained on r²SCAN), at its own relaxed structure and not DFT's", "program": "UPET 0.3.1; MACE 0.3.16; ASE 3.30", "calculation": "a look by learned potentials", "values": {"volume": 12.51}, "vCPU_hours": 0.62, "longest_run": "The learned potentials MACE-MPA-0, PET-MAD, PET-OMat and PET-OMATPES, relaxation in each (20 atoms): 49 s on 4 vCPUs (AMD EPYC)", "time_is_shared_with": ["PET-OMATPES", "PET-OMat", "MACE-MPA-0"]}, {"method": "PET-OMat (a learned potential that was trained on PBE), at its own relaxed structure and not DFT's", "program": "UPET 0.3.1; MACE 0.3.16; ASE 3.30", "calculation": "a look by learned potentials", "values": {"volume": 12.83}, "vCPU_hours": 0.62, "longest_run": "The learned potentials MACE-MPA-0, PET-MAD, PET-OMat and PET-OMATPES, relaxation in each (20 atoms): 49 s on 4 vCPUs (AMD EPYC)", "time_is_shared_with": ["PET-MAD", "PET-OMATPES", "MACE-MPA-0"]}, {"method": "PET-OMATPES (a learned potential that was trained on r²SCAN), at its own relaxed structure and not DFT's", "program": "UPET 0.3.1; MACE 0.3.16; ASE 3.30", "calculation": "a look by learned potentials", "values": {"volume": 12.48}, "vCPU_hours": 0.62, "longest_run": "The learned potentials MACE-MPA-0, PET-MAD, PET-OMat and PET-OMATPES, relaxation in each (20 atoms): 49 s on 4 vCPUs (AMD EPYC)", "time_is_shared_with": ["PET-MAD", "PET-OMat", "MACE-MPA-0"]}], "the local density approximation": [{"method": "LDA", "program": "our DFT code", "values": {"volume": 11.95, "a": 3.629}, "vCPU_hours": 0.031, "longest_run": "Our DFT code, LDA relaxation (4 atoms, 4,394 k-points, 4 steps): 6 s on 4 vCPUs (AMD EPYC)"}], "GGAs": [{"method": "AM05", "program": "VASP 6.6.1", "values": {"volume": 12.3, "a": 3.664}}, {"method": "BLYP", "program": "our DFT code", "values": {"volume": 13.75, "a": 3.803}, "vCPU_hours": 0.037, "longest_run": "Our DFT code, BLYP relaxation (4 atoms, 4,000 k-points, 4 steps): 7 s on 4 vCPUs (AMD EPYC)"}, {"method": "PBE", "program": "VASP 6.6.1", "values": {"volume": 12.96, "a": 3.729}}, {"method": "PBE", "program": "our DFT code", "values": {"volume": 12.95, "a": 3.727}, "vCPU_hours": 0.037, "longest_run": "Our DFT code, PBE relaxation (4 atoms, 4,394 k-points, 4 steps): 8 s on 4 vCPUs (AMD EPYC)"}, {"method": "PBEsol", "program": "our DFT code", "values": {"volume": 12.33, "a": 3.667}, "vCPU_hours": 0.032, "longest_run": "Our DFT code, PBEsol relaxation (4 atoms, 4,394 k-points, 5 steps): 9 s on 4 vCPUs (AMD EPYC)"}, {"method": "PBEsol", "program": "VASP 6.6.1", "values": {"volume": 12.35, "a": 3.669}}, {"method": "revPBE", "program": "our DFT code", "values": {"volume": 13.21, "a": 3.753}, "vCPU_hours": 0.038, "longest_run": "Our DFT code, revPBE relaxation (4 atoms, 4,000 k-points, 4 steps): 8 s on 4 vCPUs (AMD EPYC)"}, {"method": "RPBE", "program": "our DFT code", "values": {"volume": 13.32, "a": 3.763}, "vCPU_hours": 0.037, "longest_run": "Our DFT code, RPBE relaxation (4 atoms, 4,000 k-points, 4 steps): 8 s on 4 vCPUs (AMD EPYC)"}], "GGAs with dispersion forces": [{"method": "BEEF-vdW", "program": "VASP 6.6.1", "values": {"volume": 13.3, "a": 3.761}}, {"method": "optB86b-vdW", "program": "VASP 6.6.1", "values": {"volume": 12.67, "a": 3.701}}, {"method": "optB88-vdW", "program": "VASP 6.6.1", "values": {"volume": 12.96, "a": 3.729}}, {"method": "PBE+D3", "program": "our DFT code", "values": {"volume": 12.37, "a": 3.671}, "vCPU_hours": 0.034, "longest_run": "Our DFT code, PBE+D3 relaxation (4 atoms, 4,394 k-points, 4 steps): 7 s on 4 vCPUs (AMD EPYC)"}, {"method": "rev-vdW-DF2", "program": "VASP 6.6.1", "values": {"volume": 12.73, "a": 3.706}}, {"method": "revPBE+D3", "program": "our DFT code", "values": {"volume": 12.09, "a": 3.643}, "vCPU_hours": 0.036, "longest_run": "Our DFT code, revPBE+D3 relaxation (4 atoms, 4,394 k-points, 4 steps): 7 s on 4 vCPUs (AMD EPYC)"}, {"method": "rVV10", "program": "VASP 6.6.1", "values": {"volume": 13.25, "a": 3.756}}, {"method": "vdW-DF-cx", "program": "VASP 6.6.1", "values": {"volume": 12.47, "a": 3.681}}, {"method": "vdW-DF2", "program": "VASP 6.6.1", "values": {"volume": 14.34, "a": 3.857}}, {"method": "vdW-DF3-opt2", "program": "VASP 6.6.1", "values": {"volume": 12.68, "a": 3.702}}], "meta-GGAs": [{"method": "LAK", "program": "VASP 6.6.1", "values": {"volume": 13.3, "a": 3.761}}, {"method": "MS2", "program": "VASP 6.6.1", "values": {"volume": 12.27, "a": 3.662}}, {"method": "OFR2", "program": "VASP 6.6.1", "values": {"volume": 12.31, "a": 3.666}}, {"method": "revTPSS", "program": "VASP 6.6.1", "values": {"volume": 12.28, "a": 3.662}}, {"method": "r²SCAN", "program": "our DFT code", "values": {"volume": 12.5, "a": 3.684}, "vCPU_hours": 0.071, "longest_run": "Our DFT code, r²SCAN relaxation (4 atoms, 4,394 k-points, 2 steps): 18 s on 4 vCPUs (Intel Xeon Platinum 8259CL)"}, {"method": "r²SCAN", "program": "VASP 6.6.1", "values": {"volume": 12.48, "a": 3.682}}, {"method": "r²SCAN", "program": "ABINIT 10.8.3", "values": {"volume": 12.56, "a": 3.69}}, {"method": "r²SCAN+D3", "program": "our DFT code", "values": {"volume": 12.25, "a": 3.66}, "vCPU_hours": 0.043, "longest_run": "Our DFT code, r²SCAN+D3 relaxation (4 atoms, 4,394 k-points, 5 steps): 11 s on 4 vCPUs (AMD EPYC)"}, {"method": "r²SCAN+D4", "program": "our DFT code", "values": {"volume": 12.36, "a": 3.671}, "vCPU_hours": 0.043, "longest_run": "Our DFT code, r²SCAN+D4 relaxation (4 atoms, 4,394 k-points, 5 steps): 11 s on 4 vCPUs (AMD EPYC)"}, {"method": "r²SCAN+rVV10", "program": "our DFT code", "values": {"volume": 12.35, "a": 3.669}, "vCPU_hours": 0.066, "longest_run": "Our DFT code, r²SCAN+rVV10 relaxation (4 atoms, 4,394 k-points, 5 steps): 7 s on 16 vCPUs (AMD EPYC)"}, {"method": "r²SCAN-L", "program": "VASP 6.6.1", "values": {"volume": 12.78, "a": 3.711}}, {"method": "SCAN", "program": "VASP 6.6.1", "values": {"volume": 12.31, "a": 3.665}}], "hybrid functionals": [{"method": "B3LYP", "program": "our DFT code", "values": {"volume": 13.49, "a": 3.778}, "vCPU_hours": 2.1, "longest_run": "Our DFT code, B3LYP single point (4 atoms, 500 k-points, spin-polarised): 3.0 min on 16 vCPUs (AMD EPYC)"}, {"method": "HSE06", "program": "our DFT code", "values": {"volume": 12.8, "a": 3.713}, "vCPU_hours": 1.4, "longest_run": "Our DFT code, HSE06 single point (4 atoms, 500 k-points, spin-polarised): 1.8 min on 16 vCPUs (Intel Xeon)"}, {"method": "HSE06+D3", "program": "our DFT code", "values": {"volume": 12.06, "a": 3.64}, "vCPU_hours": 1.1, "longest_run": "Our DFT code, HSE06+D3 relaxation (4 atoms, 500 k-points, 4 steps): 94 s on 16 vCPUs (AMD EPYC)"}, {"method": "HSEsol", "program": "our DFT code", "values": {"volume": 12.35, "a": 3.669}, "vCPU_hours": 1.0, "longest_run": "Our DFT code, HSEsol relaxation (4 atoms, 500 k-points, 4 steps): 89 s on 16 vCPUs (Intel Xeon)"}, {"method": "PBE0", "program": "our DFT code", "values": {"volume": 12.78, "a": 3.711}, "vCPU_hours": 1.5, "longest_run": "Our DFT code, PBE0 single point (4 atoms, 500 k-points, spin-polarised): 1.9 min on 16 vCPUs (Intel Xeon)"}, {"method": "r²SCAN0", "program": "our DFT code", "values": {"volume": 12.52, "a": 3.686}, "vCPU_hours": 1.5, "longest_run": "Our DFT code, r²SCAN0 single point (4 atoms, 500 k-points, spin-polarised): 1.9 min on 16 vCPUs (AMD EPYC)"}, {"method": "r²SCANh", "program": "our DFT code", "values": {"volume": 12.5, "a": 3.684}, "vCPU_hours": 1.1, "longest_run": "Our DFT code, r²SCANh relaxation (4 atoms, 500 k-points, 3 steps): 87 s on 16 vCPUs (AMD EPYC)"}]}}